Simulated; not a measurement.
{"material": "amorphous SiO₂/largely crystalline HfO₂ with an oxide layer of 75% Zr and 25% Sn", "family": "dipole layers between amorphous silica and largely crystalline hafnia", "design": {"dopant": "Zr", "codopant": "Sn", "share": 25}, "added_cations_1e14_per_cm2": {"Sn": 1.81, "Zr": 5.44}, "method": "Learned potentials made this structure. NEP89 quenched the two films, and PET-MAD relaxed them, and then, with every mass set to 25 u, melted the middle of the stack at 5000 K, held it at 3200 K for 4.5 ps, cooled it to 1400 K in 9 ps and then to 100 K, and relaxed it. r²SCAN at 500 eV (PAW, Γ point, dipole correction) then relaxed it for up to 12 steps, towards 0.12 eV/Å. Atoms tagged 0 stayed where the potentials put them, and those tagged 2 moved as one body. The undoped stacks' and crystalline oxides' values were calculated beforehand in the DFT code, with the same PAW files. A threshold shift is the vacuum step of a blank, which is the same stack with a layer of HfO₂, less this stack's.", "check_against_measurements": "This method missed its check: for six elements, differences between mean shifts were 0.32 V off, where 0.25 was allowed and predicting no change gives 0.44. That supports a large change's direction, and not its size. The other quantities are unchecked. No measured shift was compared for Sn. No measured shift was compared for Zr.", "limits": "There is no silicon channel, gate metal or fixed charge, and the layer was put at the interface by hand. The potentials have no explicit long-range electrostatics. PET-MAD's energies favour large dipoles more than r²SCAN's do, so it probably exaggerates differences between layers. The slab's free faces can set its gap. The melt's height is fixed by an assumed volume for each oxide, which the added thickness mostly repeats.", "note": "This is one small glass. Its step scatters from glass to glass by 0.6 to 1.2 V, depending on the layer, so only the mean of many is a prediction. A state's shares are as the DFT code divides it among the atoms, and another division would give other shares.", "zero_of_the_shifts": "The blank only adds HfO₂ to HfO₂, which should shift nothing, yet its vacuum step lies 0.26 ± 0.05 V from that of the stack with no layer, for an unknown cause. So the zero of these shifts is unsure by about that much, and those from the blank were mostly more negative than the measured ones. This layer's mean shift is negative from the blank and positive from the stack with no layer, so the calculation doesn't show which way it moves a threshold.", "threshold_shift_of_all_cells_V": {"mean": -0.15, "standard_error": 0.069, "cells": 124, "mean_from_the_stack_with_no_layer": 0.107}, "r2SCAN": {"vacuum_step_hafnia_less_silica_eV": -2.8, "slab_gap_eV": 3.421, "highest_filled_state_shares": {"O": 0.97, "Si": 0.03, "Hf": 0.0, "Zr": 0.0, "Sn": 0.0}, "lowest_empty_state_shares": {"O": 0.4, "Si": 0.0, "Hf": 0.55, "Zr": 0.05, "Sn": 0.0}, "threshold_shift_V": 1.835, "largest_force_left_eV_per_angstrom": 0.06, "dopants": {"Sn": {"effective_coordination_number": 5.37, "oxygen_bond_angstrom": 2.04, "share_of_its_oxygens_on_Si": 0.5, "share_of_its_oxygens_on_Hf": 0.42}, "Zr": {"effective_coordination_number": 4.76, "oxygen_bond_angstrom": 2.054, "share_of_its_oxygens_on_Si": 0.48, "share_of_its_oxygens_on_Hf": 0.56}}, "Si_O_Si_bridges": 39, "oxygens_on_one_Si": 18, "O_O_bonds": 0}, "HSE06_on_that_structure": {"vacuum_step_hafnia_less_silica_eV": -3.002, "slab_gap_eV": 4.484}, "structure_from_the_learned_potentials": {"cell_angstrom": [10.5, 10.5, 29.0], "elements": "O Si Si Si O O O Si O O O O O O O Si O O Si Si O O Si O O Si O O Si O Si O Si O Si O O O Si O O O O O Si Si O O O Si O O O O Si O O Si O O O O O Si O Si O Si Si Si O O O O Hf O O O Hf Hf O Hf O Hf Hf O O Hf O O O O Hf O O O O Hf Hf O O O Hf O O Hf O O O O Hf O Hf Hf O O Hf Hf Hf O O O O O O O O O Hf O O Hf Hf Hf Hf O O O O Hf O O O O O O Zr Sn O Zr Zr O O O Zr O O O O O O O Zr Zr O Sn O O", "tags": "000101011001010100111011011100010111100000010000100101010111101011000101121212111112222212121112122222221121222112121211212212111121221211222111111111111111111111111111", "positions_angstrom": [[7.743, 0.365, 5.613], [9.655, 6.299, 8.232], [7.18, 1.645, 6.488], [5.101, 6.374, 11.417], [1.966, 5.513, 5.815], [2.617, 3.887, 9.732], [10.245, 7.582, 7.447], [2.949, 7.884, 13.133], [0.463, 9.634, 10.786], [6.762, 8.245, 5.419], [7.498, 1.3, 8.066], [1.396, 7.837, 12.619], [8.402, 5.485, 7.581], [2.884, 0.496, 15.414], [0.429, 5.288, 8.153], [0.229, 8.903, 12.251], [3.124, 0.401, 6.84], [3.268, 7.054, 7.578], [7.796, 6.177, 16.354], [1.559, 4.139, 10.906], [4.76, 6.512, 9.793], [9.973, 4.476, 5.862], [3.764, 0.257, 11.988], [3.398, 9.331, 12.575], [5.882, 6.712, 7.406], [6.643, 3.707, 12.087], [9.218, 6.604, 9.743], [7.391, 10.352, 10.16], [1.796, 0.036, 7.71], [5.55, 1.588, 6.289], [4.544, 6.226, 8.164], [8.127, 4.635, 16.009], [3.195, 3.532, 8.256], [3.766, 6.702, 12.342], [9.506, 3.28, 11.922], [2.627, 0.68, 10.895], [6.566, 3.703, 13.703], [1.057, 1.199, 8.604], [6.973, 10.341, 8.615], [4.412, 6.795, 5.279], [4.245, 4.676, 7.782], [9.366, 8.758, 5.427], [4.045, 2.17, 8.365], [8.165, 4.216, 11.51], [7.913, 9.271, 6.008], [8.308, 4.665, 6.184], [7.144, 5.593, 5.38], [2.264, 9.379, 8.755], [1.064, 5.693, 11.0], [2.872, 6.86, 6.0], [5.365, 10.351, 8.257], [5.662, 9.518, 14.732], [7.734, 9.245, 7.656], [2.21, 3.667, 12.313], [6.051, 6.814, 5.794], [7.486, 10.298, 12.752], [7.751, 3.126, 6.158], [6.743, 0.537, 11.499], [0.169, 10.009, 13.375], [3.17, 8.0, 14.744], [9.169, 1.825, 12.384], [1.903, 3.441, 7.244], [5.583, 4.794, 11.533], [0.908, 4.65, 6.721], [1.274, 5.838, 14.503], [3.86, 1.602, 14.724], [0.64, 10.018, 6.738], [0.274, 8.526, 6.247], [4.538, 0.976, 7.407], [1.551, 10.465, 9.927], [1.712, 7.989, 5.609], [9.405, 7.917, 12.289], [2.385, 5.904, 17.514], [2.095, 5.799, 21.899], [10.203, 2.356, 19.526], [10.068, 2.304, 21.693], [3.414, 0.157, 19.853], [2.096, 9.3, 21.902], [4.868, 9.364, 19.246], [1.752, 5.74, 19.445], [8.693, 1.029, 19.788], [6.651, 0.034, 16.18], [7.776, 9.51, 17.735], [3.562, 9.298, 23.3], [6.226, 0.555, 22.198], [7.342, 2.306, 21.9], [4.814, 5.804, 21.716], [6.226, 7.553, 22.198], [1.224, 3.985, 16.253], [4.857, 0.552, 23.672], [3.18, 3.076, 15.066], [7.672, 4.055, 23.716], [8.734, 5.742, 19.585], [4.985, 9.821, 17.282], [8.656, 3.678, 19.582], [7.339, 9.305, 21.903], [1.742, 10.397, 17.506], [3.562, 2.298, 23.3], [8.819, 2.303, 23.28], [10.111, 7.554, 23.647], [7.67, 0.556, 23.715], [10.067, 5.803, 21.693], [3.561, 5.798, 23.298], [4.814, 9.304, 21.717], [1.338, 7.568, 20.118], [9.66, 9.049, 16.71], [2.414, 7.548, 23.716], [6.38, 0.174, 19.98], [2.414, 4.048, 23.716], [4.857, 7.55, 23.673], [0.982, 0.549, 22.181], [5.265, 1.666, 15.52], [8.362, 9.511, 19.697], [0.982, 4.048, 22.178], [6.35, 4.255, 20.035], [2.413, 0.548, 23.721], [1.118, 1.639, 16.423], [8.819, 5.802, 23.28], [3.312, 2.157, 19.806], [2.548, 2.418, 17.948], [10.112, 4.05, 23.649], [10.23, 2.208, 17.637], [10.109, 0.553, 23.648], [4.857, 4.052, 23.674], [5.512, 7.484, 19.698], [4.815, 2.305, 21.717], [7.071, 1.924, 17.4], [3.177, 8.462, 18.398], [1.615, 9.507, 19.282], [10.233, 0.226, 15.892], [2.096, 2.297, 21.902], [3.017, 9.165, 16.383], [0.981, 7.55, 22.178], [8.818, 9.303, 23.28], [7.005, 2.227, 19.304], [7.341, 5.804, 21.901], [5.012, 2.26, 19.041], [8.318, 7.569, 20.16], [7.672, 7.553, 23.715], [6.226, 4.054, 22.199], [10.067, 9.303, 21.693], [7.374, 6.074, 18.0], [1.025, 0.823, 20.097], [3.553, 4.626, 19.291], [5.194, 4.621, 17.05], [6.243, 7.326, 12.124], [0.666, 6.115, 16.324], [9.328, 0.732, 14.058], [1.056, 8.122, 16.464], [5.39, 5.556, 18.951], [3.222, 4.059, 17.028], [5.203, 0.065, 11.331], [9.239, 6.992, 16.366], [3.894, 1.392, 13.138], [6.822, 3.182, 15.606], [1.101, 3.899, 20.093], [6.912, 6.939, 15.256], [10.043, 4.4, 13.012], [6.59, 2.177, 11.527], [0.46, 2.143, 14.518], [7.824, 1.542, 15.058], [0.088, 3.358, 10.708], [6.908, 8.435, 13.753], [9.75, 6.094, 11.54], [10.125, 9.259, 18.714], [1.315, 3.899, 14.057], [10.409, 5.794, 18.54], [8.236, 9.422, 15.152]]}, "structure_after_r2SCAN": {"cell_angstrom": [10.5, 10.5, 29.0], "elements": "O Si Si Si O O O Si O O O O O O O Si O O Si Si O O Si O O Si O O Si O Si O Si O Si O O O Si O O O O O Si Si O O O Si O O O O Si O O Si O O O O O Si O Si O Si Si Si O O O O Hf O O O Hf Hf O Hf O Hf Hf O O Hf O O O O Hf O O O O Hf Hf O O O Hf O O Hf O O O O Hf O Hf Hf O O Hf Hf Hf O O O O O O O O O Hf O O Hf Hf Hf Hf O O O O Hf O O O O O O Zr Sn O Zr Zr O O O Zr O O O O O O O Zr Zr O Sn O O", "tags": "000101011001010100111011011100010111100000010000100101010111101011000101121212111112222212121112122222221121222112121211212212111121221211222111111111111111111111111111", "positions_angstrom": [[7.743, 0.365, 5.613], [9.655, 6.299, 8.232], [7.18, 1.645, 6.488], [5.029, 6.33, 11.353], [1.966, 5.513, 5.815], [2.623, 3.904, 9.721], [10.245, 7.582, 7.447], [2.892, 7.863, 13.014], [0.294, 9.667, 10.668], [6.762, 8.245, 5.419], [7.498, 1.3, 8.066], [1.397, 7.936, 12.385], [8.402, 5.485, 7.581], [2.796, 0.478, 15.175], [0.429, 5.288, 8.153], [0.139, 8.917, 12.125], [3.124, 0.401, 6.84], [3.268, 7.054, 7.578], [7.654, 6.195, 16.176], [1.483, 4.117, 10.811], [4.713, 6.545, 9.764], [9.973, 4.476, 5.862], [3.747, 0.197, 11.899], [3.511, 9.29, 12.599], [5.882, 6.712, 7.406], [6.56, 3.665, 11.891], [9.197, 6.605, 9.738], [7.416, 10.318, 10.144], [1.796, 0.036, 7.71], [5.55, 1.588, 6.289], [4.544, 6.226, 8.164], [8.02, 4.66, 15.842], [3.195, 3.532, 8.256], [3.7, 6.646, 12.283], [9.377, 3.19, 11.626], [2.518, 0.59, 10.924], [6.572, 3.701, 13.51], [1.057, 1.199, 8.604], [6.973, 10.341, 8.615], [4.412, 6.795, 5.279], [4.245, 4.676, 7.782], [9.366, 8.758, 5.427], [4.045, 2.17, 8.365], [8.04, 4.116, 11.216], [7.913, 9.271, 6.008], [8.308, 4.665, 6.184], [7.144, 5.593, 5.38], [2.264, 9.379, 8.755], [0.978, 5.655, 10.985], [2.872, 6.86, 6.0], [5.365, 10.351, 8.257], [5.502, 9.49, 14.619], [7.734, 9.245, 7.656], [2.097, 3.631, 12.234], [6.051, 6.814, 5.794], [7.359, 10.306, 12.694], [7.751, 3.126, 6.158], [6.658, 0.509, 11.402], [0.075, 9.986, 13.289], [3.001, 7.867, 14.644], [9.062, 1.726, 12.1], [1.903, 3.441, 7.244], [5.464, 4.743, 11.417], [0.908, 4.65, 6.721], [0.786, 5.914, 14.161], [3.779, 1.614, 14.547], [0.64, 10.018, 6.738], [0.274, 8.526, 6.247], [4.538, 0.976, 7.407], [1.47, 10.453, 9.887], [1.712, 7.989, 5.609], [9.342, 7.909, 12.249], [2.244, 5.946, 17.245], [1.879, 5.834, 21.625], [10.013, 2.401, 19.234], [9.852, 2.339, 21.418], [3.231, 0.199, 19.62], [1.88, 9.335, 21.628], [4.695, 9.405, 19.046], [1.604, 5.779, 19.165], [8.518, 1.068, 19.513], [6.527, 0.05, 15.992], [7.597, 9.515, 17.543], [3.346, 9.334, 23.025], [6.01, 0.591, 21.923], [7.125, 2.342, 21.626], [4.597, 5.84, 21.441], [6.01, 7.588, 21.923], [1.124, 4.096, 15.947], [4.64, 0.588, 23.398], [3.059, 3.051, 14.905], [7.456, 4.091, 23.442], [8.62, 5.789, 19.342], [4.831, 9.863, 17.097], [8.478, 3.732, 19.352], [7.122, 9.34, 21.628], [1.655, 10.434, 17.281], [3.345, 2.333, 23.025], [8.602, 2.339, 23.006], [9.894, 7.589, 23.372], [7.454, 0.592, 23.441], [9.851, 5.838, 21.418], [3.344, 5.834, 23.023], [4.597, 9.339, 21.442], [1.15, 7.594, 19.854], [9.509, 9.083, 16.505], [2.197, 7.583, 23.441], [6.189, 0.243, 19.753], [2.198, 4.084, 23.441], [4.641, 7.585, 23.398], [0.766, 0.584, 21.906], [5.171, 1.688, 15.365], [8.203, 9.544, 19.468], [0.765, 4.084, 21.903], [6.135, 4.264, 19.787], [2.197, 0.583, 23.446], [1.009, 1.649, 16.186], [8.602, 5.838, 23.005], [3.123, 2.199, 19.542], [2.375, 2.488, 17.698], [9.896, 4.085, 23.374], [10.12, 2.32, 17.352], [9.893, 0.588, 23.374], [4.641, 4.087, 23.399], [5.425, 7.549, 19.552], [4.598, 2.341, 21.442], [6.96, 1.962, 17.199], [3.045, 8.457, 18.206], [1.455, 9.54, 19.035], [10.079, 0.268, 15.728], [1.88, 2.332, 21.627], [2.935, 9.184, 16.182], [0.765, 7.585, 21.903], [8.601, 9.338, 23.006], [6.81, 2.268, 19.081], [7.124, 5.839, 21.626], [4.819, 2.282, 18.768], [8.22, 7.602, 19.943], [7.455, 7.588, 23.44], [6.01, 4.09, 21.924], [9.85, 9.338, 21.418], [7.223, 6.118, 17.806], [0.837, 0.869, 19.827], [3.4, 4.674, 19.032], [5.067, 4.688, 16.852], [6.194, 7.258, 12.032], [0.513, 6.203, 16.062], [9.214, 0.75, 13.844], [0.897, 8.19, 16.281], [5.235, 5.62, 18.741], [3.12, 4.111, 16.778], [5.143, -0.007, 11.158], [9.08, 7.031, 16.174], [3.927, 1.396, 12.975], [6.749, 3.186, 15.411], [0.931, 3.938, 19.826], [6.739, 6.932, 15.096], [9.819, 4.262, 12.805], [6.441, 2.13, 11.386], [0.314, 2.14, 14.312], [7.726, 1.533, 14.879], [0.053, 3.306, 10.516], [6.773, 8.427, 13.626], [9.677, 6.075, 11.533], [9.97, 9.333, 18.494], [1.079, 3.938, 13.866], [10.27, 5.82, 18.268], [8.088, 9.415, 14.995]]}, "run_times": ["melt and quench of 2 cells with the learned potential PET-MAD, 64 runs (168 atoms): 4,384 to 7,392 s each on 4 vCPUs (AMD EPYC).", "r²SCAN relaxation, 128 runs (168 atoms): 112 to 1,447 s each on 16 vCPUs (AMD EPYC, Intel Xeon).", "HSE06 single point, 4 runs (168 atoms): 461 to 690 s each on 16 vCPUs (AMD EPYC, Intel Xeon)."]}